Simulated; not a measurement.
{"formula": "CaFe6Ga6", "space_group": "Immm", "property": "magnetic ground state among collinear orders", "method": {"name": "r²SCAN", "program": "dft", "known_error": "On metals of V to Ni other than oxides and halides in our tests, it told rightly whether a magnet has a net moment or is an antiferromagnet in 82 of 96, made strong magnets' net moments 14% too large on average, and gave moments to 13 of 22 that have no magnetic order. Its competing phases and elements may have used any of our builds. Put on one zero, their energies agreed within 0.13 meV per atom in nine of ten, but about one magnetic run in fifty ended in another state."}, "notes": ["The moments are spins alone, and a site's is that within a sphere whose radius is about 0.4 of its atom's shortest bond.", "A label such as Fe1 counts that element's sites, in the structure's order.", "r²SCAN puts the magnetic metals Cr, Fe and Co too low in energy beside many of their compounds, so one that has been made can seem unstable, most of all where that element is among its competing phases.", "Plain r²SCAN's moments in the antiferromagnetic metals that we tested were about right where the measured ones are large, but 1 to 2 μB too high where those are about 2 μB or less. Plain r²SCAN also gives moments, small or large, to many metals that have no magnetic order."], "caution": "Some of these results are doubtful; see the notes after them.", "structure": {"cell": {"a": 5.047, "b": 8.564, "c": 8.669}, "sites": [["Ca", "2a", 0, 0, 0], ["Fe", "4h", 0, 0.2532, 0.5], ["Fe", "8k", 0.25, 0.25, 0.25], ["Ga", "4g", 0, 0.3265, 0], ["Ga", "4i", 0, 0, 0.3432], ["Ga", "4j", 0.5, 0, 0.1833]], "relaxed_in": "r²SCAN", "starting_structure": "a calculated one from the Alexandria database"}, "values": {"magnetic_order": "antiferromagnetic", "kind_of_order_is_decided_in_this_method": false, "net_moment_μB_per_formula_unit": 0.0, "site_moments_μB": {"Fe1": [2.51, -2.51], "Fe2": [2.49, -2.49], "Ga1": [0.14, -0.14]}, "list_of_orders": [{"order": "parallel spins", "energy_meV_per_magnetic_atom": 0}, {"order": "the ground state's order (spins opposed in none of the Fe1–Fe2 pairs at 2.49 Å, all of the Fe1–Fe1 pairs at 4.20 Å, all of the Fe2–Fe2 pairs at 4.28 Å and none at 4.32 Å)", "energy_meV_per_magnetic_atom": 2.9}, {"order": "spins opposed in half of the Fe1–Fe2 pairs at 2.49 Å, all of the Fe1–Fe1 pairs at 4.20 Å, all of the Fe2–Fe2 pairs at 4.28 Å and all at 4.32 Å", "energy_meV_per_magnetic_atom": 99}, {"order": "spins opposed in all of the Fe1–Fe2 pairs at 2.49 Å, all of the Fe1–Fe1 pairs at 4.20 Å, all of the Fe2–Fe2 pairs at 4.28 Å and none at 4.32 Å", "energy_meV_per_magnetic_atom": 253}]}, "ground_state": {"method": "r²SCAN", "program": "dft", "energy_above_hull_meV_per_atom": 43}, "notes_on_the_results": {"notes": ["By their coarse meshes of k-points, the list's energies can be several meV off.", "The magnetic order is undecided, since the lowest states are too close to rank with confidence. One of them has a net moment of 12.6 μB per formula unit, and the values are for another. Spins are parallel out to 2.52 Å, and opposed in all of the Fe1–Fe1 pairs at 4.23 Å and in all of the Fe2–Fe2 pairs at 4.28 Å. The spins form alternating (010) layers, 4.3 Å apart.", "This is the lowest state found from 23 collinear starts. The list's distances and energies, per Fe, are from rougher runs with fewer k-points, on the structure relaxed from parallel spins. With the two compared states relaxed and with the full k-points, this state lies 0.4 meV per Fe below parallel spins. The list leaves out further states, from +129 up."]}}